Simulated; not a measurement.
{"formula": "MgSnBi2", "space_group": "I-42d", "property": "phonon spectrum", "method": {"name": "harmonic phonons by finite displacements in r²SCAN+rVV10", "program": "The DFT code for the forces and phonopy 4.13 for the dynamical matrices, with our own scripts for the force constants, their interpolation and the sums", "known_error": "In our tests on crystals that r²SCAN makes metals without moments, the entropy at 298 K was typically 2% from the measured one and at worst 13% too low (13 crystals), the highest optical frequency at Γ, without any longitudinal shift, typically 4% and at worst 14% (14), and the zone's boundary wasn't tested. Those tests had phonopy's usual interpolation, and not this one, which hasn't been tested against measurement. It's least sure for the softest sound waves, which it can make too stiff or too soft, and so for the displacements, above all in layers, chains or molecules."}, "notes": ["The force constants are from frozen waves at 4 distinct wavevectors, on a superlattice that is at least 13 Å across. The softest waves were calculated again with more k-points.", "The electrons are smeared by 0.15 eV, which weakens any anomaly that comes from the Fermi surface.", "The sums over the modes are given whether or not the crystal survives to each temperature, and leave out anharmonicity, thermal expansion and the electrons' part.", "The k-points can move a metal's low modes far: in our tests a denser mesh raised one by half in one metal, and made a large imaginary one real in another.", "An instability that the Fermi surface causes between the calculated wavevectors could be missed, as could a weak one to a uniform strain.", "The Debye temperature is that of a Debye spectrum with the same mean frequency, and can lie far from the usual one, which rests on the sound waves.", "Wavevectors q are in the reciprocal axes of the conventional cell.", "The vibrations are calculated without spin–orbit coupling, which can shift them with such heavy atoms."], "caution": "Some of these results are doubtful; see the notes after them.", "values": {"has_imaginary_modes": false, "highest_frequency_cm-1": 241, "optical_frequencies_at_gamma_cm-1": [23, 23, 42, 43, 43, 50, 88, 92, 96, 149, 149, 149, 149, 154, 154, 222, 222, 233, 233, 238, 239], "frequencies_at_zone_boundary_cm-1": {"q = (1/2, 1/2, 0)": [22, 22, 23, 23, 32, 32, 44, 44, 79, 79, 93, 93, 149, 149, 153, 153, 155, 155, 227, 227, 231, 231, 240, 240], "q = (0, 0, 1)": [22, 22, 28, 28, 29, 29, 32, 32, 65, 65, 99, 99, 151, 151, 151, 151, 158, 158, 226, 226, 234, 234, 241, 241], "q = (1/2, 0, 1/2)": [23, 30, 33, 36, 36, 42, 45, 52, 62, 74, 83, 91, 144, 146, 152, 152, 154, 157, 226, 227, 229, 230, 231, 235]}, "dispersion_cm-1": {"(ζ, 0, 0)": {"ζ = 0": [0, 0, 0, 23, 23, 42, 43, 43, 50, 88, 92, 96, 149, 149, 149, 149, 154, 154, 222, 222, 233, 233, 238, 239], "ζ = 1/4*": [17, 18, 25, 31, 34, 36, 43, 48, 53, 84, 89, 94, 147, 147, 150, 151, 154, 155, 224, 224, 232, 233, 235, 235], "ζ = 1/2*": [27, 28, 28, 32, 38, 41, 47, 51, 64, 75, 82, 91, 145, 146, 151, 153, 154, 158, 226, 227, 229, 230, 232, 234], "ζ = 3/4*": [26, 28, 29, 30, 33, 33, 39, 41, 68, 68, 91, 95, 148, 148, 151, 152, 157, 158, 226, 228, 231, 234, 236, 236], "ζ = 1": [22, 22, 28, 28, 29, 29, 32, 32, 65, 65, 99, 99, 151, 151, 151, 151, 158, 158, 226, 226, 234, 234, 241, 241]}, "(ζ, ζ, 0)": {"ζ = 0": [0, 0, 0, 23, 23, 42, 43, 43, 50, 88, 92, 96, 149, 149, 149, 149, 154, 154, 222, 222, 233, 233, 238, 239], "ζ = 1/8*": [10, 13, 24, 24, 28, 38, 41, 47, 52, 86, 91, 95, 148, 148, 150, 150, 154, 154, 223, 223, 233, 233, 237, 237], "ζ = 1/4*": [18, 24, 27, 30, 33, 38, 41, 52, 54, 85, 90, 93, 146, 147, 151, 152, 155, 155, 225, 226, 232, 233, 234, 235], "ζ = 3/8*": [21, 26, 28, 29, 30, 34, 38, 49, 68, 85, 92, 92, 147, 149, 152, 154, 155, 156, 226, 228, 230, 233, 237, 238], "ζ = 1/2": [22, 22, 23, 23, 32, 32, 44, 44, 79, 79, 93, 93, 149, 149, 153, 153, 155, 155, 227, 227, 231, 231, 240, 240]}, "(0, 0, ζ)": {"ζ = 0": [0, 0, 0, 23, 23, 42, 43, 43, 50, 88, 92, 96, 149, 149, 149, 149, 154, 154, 222, 222, 233, 233, 238, 239], "ζ = 1/4*": [9, 9, 18, 24, 24, 41, 41, 41, 47, 89, 93, 94, 149, 149, 149, 149, 154, 154, 222, 222, 233, 233, 238, 239], "ζ = 1/2*": [17, 17, 26, 26, 33, 36, 36, 38, 41, 86, 95, 96, 150, 150, 150, 150, 156, 156, 224, 224, 233, 233, 239, 240], "ζ = 3/4*": [22, 22, 27, 27, 31, 31, 33, 35, 51, 77, 97, 98, 150, 150, 151, 151, 158, 158, 225, 225, 233, 233, 240, 240], "ζ = 1": [22, 22, 28, 28, 29, 29, 32, 32, 65, 65, 99, 99, 151, 151, 151, 151, 158, 158, 226, 226, 234, 234, 241, 241]}}, "density_of_states": {"bin_width_cm-1": 20, "percent_of_modes": [1, 24, 9, 4, 11, 0, 0, 25, 0, 0, 0, 25, 0]}, "mean_frequency_cm-1": 120, "mean_frequency_by_element_cm-1": {"Mg": 214, "Sn": 120, "Bi": 73}, "debye_temperature_of_the_mean_frequency_K": 231, "widest_gap_cm-1": 64, "branch_groups": [{"branches": 12, "range_cm-1": [0, 99], "kinetic_energy_percent": {"Bi": 82, "Sn": 14}}, {"branches": 6, "range_cm-1": [144, 158], "kinetic_energy_percent": {"Sn": 72, "Bi": 28}}, {"branches": 6, "range_cm-1": [222, 241], "kinetic_energy_percent": {"Mg": 91}}], "zero_point_energy_meV_per_atom": 22.3, "vibrational_free_energy_meV_per_atom": {"50 K": 20, "100 K": 11, "200 K": -20, "298 K": -63, "600 K": -237, "1000 K": -528}, "vibrational_entropy_J_per_K_mol_atoms": {"50 K": 11.4, "100 K": 22.2, "200 K": 36.9, "298 K": 46.3, "600 K": 63.4, "1000 K": 76.0}, "isochoric_heat_capacity_J_per_K_mol_atoms": {"50 K": 12.3, "100 K": 18.8, "200 K": 22.9, "298 K": 24.0, "600 K": 24.7, "1000 K": 24.9}, "isochoric_specific_heat_at_298_K_J_per_g_K": 0.171, "mean_on_site_force_constant_N_per_m": {"Mg": 70, "Sn": 119, "Bi": 102}, "rms_displacement_along_one_axis_at_298_K_Å": {"Mg": 0.173, "Sn": 0.146, "Bi": 0.151}, "rms_displacement_along_one_axis_at_0_K_Å": {"Mg": 0.067, "Sn": 0.044, "Bi": 0.042}, "rms_displacement_by_axis_at_298_K_Å": {"Mg": {"c": 0.175, "perpendicular to c": 0.172}, "Sn": {"c": 0.136, "perpendicular to c": 0.151}, "Bi": {"c": 0.154, "perpendicular to c": 0.149}}}, "structure": {"cell": {"a": 6.699, "c": 13.232}, "sites": [["Mg", "4a", 0, 0, 0], ["Sn", "4b", 0, 0, 0.5], ["Bi", "8d", 0.2453, 0.25, 0.125]], "relaxed_in": "r²SCAN+rVV10", "starting_structure": "a calculated one from the Alexandria database"}, "ground_state": {"method": "r²SCAN+rVV10", "program": "dft", "energy_above_hull_meV_per_atom": 99, "magnetic_order": "none"}, "notes_on_the_results": {"notes": ["For the interpolation, each force constant is shared among its pair's periodic images, with weights that fall as the seventh power of their distance, and the shares are then adjusted to meet Born and Huang's conditions of rotational invariance and zero stress. That leaves the modes at the superlattice's own wavevectors as they were calculated.", "The zone's boundary is listed only where a wave doubles the cell. The softest mode there has 77% of its kinetic energy on Bi and 17% on Sn. Mg moves furthest.", "It's calculated as a metal, without LO–TO splitting, so if the real crystal has a gap, the top of each band of modes may be too low.", "The dispersion's lines are in the reciprocal axes of the conventional cell, and run from Γ up to the wave that doubles the primitive cell. A point with * is interpolated, which is least sure for the lowest branches, and can make a real mode imaginary, or an imaginary one real.", "The remaining notes are on the crystal's structure and ground state.", "The ground state's bands, in r²SCAN+rVV10, touch or overlap only slightly, and that functional can close a real gap.", "Spin–orbit coupling takes the ground state's density of states at the Fermi level from 0.00 to 0.03 per eV per atom."]}, "run_times": {"this_property": ["r²SCAN+rVV10 single point (8 atoms, 288 k-points): 46 s on 4 vCPUs (Intel Xeon).", "r²SCAN+rVV10 single point, 43 runs: from 23 s (16 atoms, 144 k-points) to 4.9 min (16 atoms, 500 k-points) on 16 vCPUs, summing to 63 min.", "phonopy, phonon spectrum and thermal properties from given force constants (8 atoms): 2 s on 4 vCPUs (Intel Xeon).", "phonopy, phonon spectrum and thermal properties from given force constants (8 atoms): 1 s on 1 vCPU (Intel Xeon).", "phonopy, phonon density of states from given force constants (8 atoms): 1 s on 1 vCPU (Intel Xeon).", "phonopy, phonon dispersion from given force constants (8 atoms): 1 s on 1 vCPU (Intel Xeon).", "Together these used 17 vCPU-hours."]}}